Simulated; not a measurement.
{"formula": "ScMgCo4B4", "space_group": "P4/mmm", "property": "plasma frequency and Fermi velocity", "method": {"name": "r²SCAN", "program": "The DFT code and BoltzTraP2 26.3.1", "known_error": "In our tests on 28 metals, its plasma frequencies missed the measured ones by 13% in the median and were mostly too high, most of all in the magnets Fe and FeSn, at 1.7 and 2.6 times the measured."}, "notes": ["BoltzTraP2 interpolated the bands from 207 irreducible k-points. The sums over the Fermi surface are at 300 K, without spin–orbit coupling. The plasma frequency is Drude's, unscreened. All electrons are taken to have one mean free path λ, which isn't calculated. Correlations that make electrons heavier are left out.", "The remaining notes are on the crystal's structure and ground state.", "r²SCAN puts the magnetic metals Cr, Fe and Co too low in energy beside many of their compounds, so one that has been made can seem unstable, most of all where that element is among its competing phases."], "values": {"plasma_frequency_eV": 3.54, "rms_fermi_velocity_1e5_m_per_s": 3.14, "resistivity_times_mean_free_path_1e-16_ohm_m2": 13.7, "lowest_plasma_frequency_eV": 3.48, "highest_plasma_frequency_eV": 3.65, "resistivity_times_mean_free_path_along_best_axis_1e-16_ohm_m2": 13.2, "resistivity_times_mean_free_path_along_worst_axis_1e-16_ohm_m2": 14.0}, "structure": {"cell": {"a": 3.456, "c": 8.264}, "sites": [["Sc", "1a", 0, 0, 0], ["Mg", "1d", 0.5, 0.5, 0.5], ["Co", "4i", 0, 0.5, 0.2539], ["B", "2g", 0, 0, 0.3806], ["B", "2h", 0.5, 0.5, 0.1251]], "relaxed_in": "r²SCAN", "starting_structure": "a calculated one, made by putting other elements into a structure from the Materials Project or the Crystallography Open Database and relaxing it with the learned potential PET-OMat"}, "ground_state": {"method": "r²SCAN", "program": "dft", "energy_above_hull_meV_per_atom": 21, "magnetic_order": "none"}, "notes_on_the_results": {"notes": ["The plasma frequency is 3.48 eV in the ab plane and 3.65 along c, with a root mean square of 3.54. On their own k-mesh, these sums have 0.48 states per eV and atom at the Fermi level.", "The resistivity times λ is 14.0 × 10⁻¹⁶ Ω m² in the ab plane and 13.2 along c, with a harmonic mean of 13.7."]}, "run_times": {"this_property": ["r²SCAN single point with band energies (10 atoms, 432 k-points, bands at 84 k-points): 13 s on 4 vCPUs (AMD EPYC).", "r²SCAN single point with band energies, 2 runs (10 atoms, 432 k-points): 7 s (bands at 207 k-points) and 8 s (bands at 320 k-points) on 16 vCPUs (AMD EPYC).", "BoltzTraP2, band interpolation and Boltzmann transport, 2 runs (10 atoms, 10 bands): 4 s (84 irreducible k-points) and 5 s (207 irreducible k-points) on 4 vCPUs (AMD EPYC).", "Together these used 5.5 vCPU-minutes."]}}